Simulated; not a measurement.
{"formula": "AcFe3(BO3)4", "space_group": "R32", "property": "refractive index and optical absorption", "method": {"name": "r²SCAN+U by independent particles, moved to HSE06's gap, without excitons, local fields, phonons or spin–orbit coupling", "program": "dft", "known_error": "We have no test on magnets, and in our tests on 54 other crystals with direct gaps over 1.2 eV, it missed the refractive index measured below the gap by 3% on average."}, "notes": ["In a magnet one shift for all transitions is crude, and those within an ion's own shell, which colour many such crystals, are missing.", "The onsets share the error of HSE06's gap. In our tests on 44 magnetic insulators of 3d metals, HSE06 missed the measured gap, mostly an edge of absorption, by 0.7 eV on average, and was usually too wide.", "The remaining notes are on the crystal's structure and ground state.", "In our tests on oxides, the gap in r²SCAN with a U missed measured ones by 0.5 eV on average, and was about as often too wide as too narrow.", "r²SCAN+U can choose the wrong magnetic order, or give one to a crystal that really has none."], "values": {"refractive_index_at_long_wavelengths": 1.93, "electronic_permittivity": 3.72, "refractive_index_at_589_nm": 1.98, "refractive_index_at_589_nm_by_polarisation": {"across c": 2.01, "along c": 1.92}, "birefringence_at_long_wavelengths": 0.083, "birefringence_at_589_nm": 0.093, "abbe_number": 22, "onset_of_direct_absorption_at_1_per_μm_eV": 3.75, "onset_above_band_gap_eV": 0.11, "onset_of_direct_absorption_at_10_per_μm_eV": 4.16, "direct_absorption_at_589_nm_per_μm": 0, "efficiency_of_an_ideal_solar_cell_0.5_μm_thick_by_direct_absorption_percent": 0.4}, "structure": {"cell": {"a": 9.691, "c": 7.766}, "sites": [["Fe", "9d", 0.5517, 0, 0], ["Ac", "3a", 0, 0, 0], ["B", "3b", 0, 0, 0.5], ["B", "9e", 0.4435, 0, 0.5], ["O", "9e", 0.5868, 0, 0.5], ["O", "9e", 0.8567, 0, 0.5], ["O", "18f", 0.0274, 0.2198, 0.1918]], "relaxed_in": "r²SCAN+U (U = 2.5 eV on Fe)", "starting_structure": "a calculated one from the Alexandria database"}, "ground_state": {"method": "r²SCAN+U", "program": "dft", "energy_above_hull_meV_per_atom": 29, "magnetic_order": "antiferromagnetic"}, "notes_on_the_results": {"notes": ["Every transition is moved up by 1.08 eV, which makes the least direct gap 3.66 eV, as in HSE06. The band gap in HSE06 is 3.64 eV, and without phonons nothing is absorbed between the two.", "The transition across r²SCAN+U's least direct gap is forbidden or nearly so: its Kane energy 2|p|²/m is under 0.01 eV. The first transition at that point whose mean Kane energy is 1 eV or more lies 2.34 eV higher.", "The polarisations' onsets lie close together: their spread, from where one reaches 1 per μm to where all do, is 0.08 eV.", "Up to 11 eV, the mean ε₂, smoothed by 0.1 eV, has a peak of 3.1 at 5.1 eV."]}, "run_times": {"this_property": ["HSE06 single point with band energies (40 atoms, 3×3×3 k-mesh, bands at 2 k-points, spin-polarised): 65 s on 32 vCPUs (AMD EPYC).", "r²SCAN+U single point with independent-particle optics, 2 runs (40 atoms, 108 k-points, spin-polarised): 56 s (1 k-point for the optics, 112 empty bands) and 58 min (154 empty bands, k·p interpolation between the k-points) on 16 vCPUs (Intel Xeon).", "Together these used 16 vCPU-hours."]}}